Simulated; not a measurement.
{"material": "amorphous SiO₂/largely crystalline HfO₂ with an oxide layer of 75% Zr and 25% B", "family": "dipole layers between amorphous silica and largely crystalline hafnia", "design": {"dopant": "B", "codopant": "Zr", "share": 75}, "added_cations_1e14_per_cm2": {"B": 1.81, "Zr": 5.44}, "method": "Learned potentials made this structure. NEP89 quenched the two films, and PET-MAD relaxed them, and then, with every mass set to 25 u, melted the middle of the stack at 5000 K, held it at 3200 K for 4.5 ps, cooled it to 1400 K in 9 ps and then to 100 K, and relaxed it. r²SCAN at 500 eV (PAW, Γ point, dipole correction) then relaxed it for up to 12 steps, towards 0.12 eV/Å. Atoms tagged 0 stayed where the potentials put them, and those tagged 2 moved as one body. The undoped stacks' and crystalline oxides' values were calculated beforehand in the DFT code, with the same PAW files. A threshold shift is the vacuum step of a blank, which is the same stack with a layer of HfO₂, less this stack's.", "check_against_measurements": "This method missed its check: for six elements, differences between mean shifts were 0.32 V off, where 0.25 was allowed and predicting no change gives 0.44. That supports a large change's direction, and not its size. The other quantities are unchecked. No measured shift was compared for B. No measured shift was compared for Zr.", "limits": "There is no silicon channel, gate metal or fixed charge, and the layer was put at the interface by hand. The potentials have no explicit long-range electrostatics. PET-MAD's energies favour large dipoles more than r²SCAN's do, so it probably exaggerates differences between layers. The slab's free faces can set its gap. The melt's height is fixed by an assumed volume for each oxide, which the added thickness mostly repeats.", "note": "This is one small glass. Its step scatters from glass to glass by 0.6 to 1.2 V, depending on the layer, so only the mean of many is a prediction. A state's shares are as the DFT code divides it among the atoms, and another division would give other shares.", "zero_of_the_shifts": "The blank only adds HfO₂ to HfO₂, which should shift nothing, yet its vacuum step lies 0.26 ± 0.05 V from that of the stack with no layer, for an unknown cause. So the zero of these shifts is unsure by about that much, and those from the blank were mostly more negative than the measured ones. This layer's mean shift is negative from the blank and positive from the stack with no layer, so the calculation doesn't show which way it moves a threshold.", "threshold_shift_of_all_cells_V": {"mean": -0.106, "standard_error": 0.074, "cells": 128, "mean_from_the_stack_with_no_layer": 0.158}, "r2SCAN": {"vacuum_step_hafnia_less_silica_eV": -1.698, "slab_gap_eV": 4.341, "highest_filled_state_shares": {"O": 0.95, "Si": 0.0, "Hf": 0.02, "Zr": 0.03, "B": 0.01}, "lowest_empty_state_shares": {"O": 0.31, "Si": 0.0, "Hf": 0.17, "Zr": 0.51, "B": 0.0}, "threshold_shift_V": 0.925, "largest_force_left_eV_per_angstrom": 0.12, "dopants": {"B": {"effective_coordination_number": 2.96, "oxygen_bond_angstrom": 1.371, "share_of_its_oxygens_on_Si": 0.0, "share_of_its_oxygens_on_Hf": 0.33}, "Zr": {"effective_coordination_number": 4.74, "oxygen_bond_angstrom": 2.067, "share_of_its_oxygens_on_Si": 0.12, "share_of_its_oxygens_on_Hf": 0.58}}, "Si_O_Si_bridges": 46, "oxygens_on_one_Si": 4, "O_O_bonds": 0}, "structure_from_the_learned_potentials": {"cell_angstrom": [10.5, 10.5, 29.0], "elements": "O O O O O O Si O O O O Si O Si O O O O O O Si Si O O O Si O O Si Si O O Si O O O Si Si O O O Si O Si O Si O O O O O Si Si Si O O Si Si O Si O Si O Si O O O Si O O O Si O O O Hf O O O Hf Hf Hf O O O Hf Hf O O O O O O O O O O O Hf O O Hf O Hf O Hf O O Hf Hf O O Hf O O Hf Hf Hf O O O O O Hf Hf Hf O O O O O O Hf O O O Hf Hf O O Hf Hf O O O O O O O Zr Zr O O O Zr Zr B O Zr B O O O O O Zr O", "tags": "10001101011011010100010001101011110100110100101110011000110110110010001012112222121121221212222111111221211221212112211222212111121221121112221211111111111111111111111", "positions_angstrom": [[2.96, 8.052, 15.297], [0.661, 9.747, 8.15], [6.392, 0.08, 5.885], [7.056, 6.276, 7.775], [9.173, 1.179, 11.943], [6.574, 4.424, 9.615], [3.548, 4.322, 8.397], [0.947, 0.459, 13.239], [1.014, 5.761, 5.527], [2.146, 8.957, 10.409], [9.042, 7.418, 12.546], [2.032, 4.522, 5.826], [3.304, 6.87, 11.542], [6.756, 9.376, 9.922], [0.21, 8.219, 6.032], [8.771, 2.271, 9.491], [8.786, 9.761, 6.875], [3.68, 5.395, 9.557], [6.623, 9.384, 8.299], [3.448, 2.837, 9.044], [7.683, 5.137, 8.706], [5.799, 9.218, 12.49], [4.848, 4.446, 7.427], [6.923, 8.059, 5.95], [3.56, 4.6, 5.174], [10.425, 5.855, 9.439], [5.036, 4.631, 11.729], [0.083, 6.417, 7.938], [1.612, 10.134, 9.459], [8.781, 2.547, 7.899], [7.596, 8.055, 10.431], [2.492, 4.408, 11.718], [1.891, 7.629, 11.24], [6.388, 7.702, 12.684], [0.452, 0.403, 5.772], [0.642, 2.759, 12.076], [10.4, 6.648, 6.328], [6.131, 1.59, 6.452], [0.47, 4.416, 10.001], [1.146, 7.796, 12.659], [1.228, 3.154, 5.377], [0.898, 4.25, 11.585], [7.602, 1.926, 7.012], [0.953, 1.858, 6.338], [0.788, 6.872, 10.326], [5.069, 4.354, 5.821], [8.822, 5.814, 9.668], [5.431, 9.378, 10.888], [7.129, 2.789, 11.528], [2.431, 1.623, 6.947], [10.278, 2.245, 7.392], [0.323, 1.193, 11.936], [8.085, 1.635, 10.809], [3.51, 1.493, 8.14], [5.62, 2.829, 5.5], [5.017, 1.381, 7.606], [7.636, 7.143, 11.821], [6.554, 4.308, 11.239], [8.871, 6.285, 5.842], [3.676, 5.332, 11.179], [0.814, 0.638, 10.472], [7.275, 6.494, 6.183], [7.441, 5.515, 11.836], [10.417, 6.82, 13.135], [2.263, 4.556, 7.438], [8.531, 4.134, 7.767], [7.416, 0.318, 10.213], [10.399, 9.663, 6.704], [6.222, 5.468, 5.428], [3.064, 0.186, 8.949], [4.633, 9.423, 13.565], [7.186, 9.444, 6.764], [7.4, 1.394, 20.197], [3.915, 10.321, 23.814], [0.36, 9.289, 19.766], [9.104, 8.304, 19.593], [9.151, 2.674, 21.812], [7.411, 7.881, 23.768], [7.417, 10.324, 23.816], [5.662, 3.922, 23.396], [5.744, 2.691, 19.684], [7.414, 1.263, 22.291], [3.384, 10.416, 16.24], [0.424, 1.865, 20.045], [3.913, 2.628, 23.763], [4.016, 0.37, 18.099], [3.917, 6.508, 22.29], [9.164, 0.144, 22.002], [3.49, 5.305, 16.882], [3.912, 5.071, 23.822], [8.583, 1.855, 17.738], [2.157, 2.668, 21.811], [0.417, 5.068, 23.826], [9.159, 7.922, 21.811], [5.666, 0.145, 21.999], [9.446, 4.164, 18.58], [5.619, 4.182, 18.195], [9.136, 9.429, 17.683], [2.307, 2.652, 19.695], [7.358, 6.835, 20.158], [5.614, 1.907, 14.074], [5.667, 9.173, 23.388], [5.66, 2.671, 21.808], [3.939, 5.292, 18.838], [7.412, 5.073, 23.826], [9.004, 2.501, 19.687], [5.71, 6.561, 18.202], [0.407, 2.626, 23.767], [9.161, 3.923, 23.401], [5.608, 8.144, 19.476], [5.666, 5.392, 22.006], [3.931, 1.342, 20.094], [7.414, 6.511, 22.296], [3.861, 6.832, 20.116], [8.427, 2.688, 14.841], [2.168, 9.17, 23.389], [0.418, 6.505, 22.294], [7.305, 10.497, 17.51], [7.415, 3.902, 19.99], [2.173, 7.917, 21.804], [7.407, 2.63, 23.769], [3.921, 7.879, 23.762], [9.166, 5.396, 22.014], [1.944, 8.192, 19.707], [3.914, 1.259, 22.289], [0.355, 5.641, 18.445], [0.445, 6.698, 20.21], [7.318, 9.298, 19.368], [0.594, 4.778, 16.599], [0.423, 7.876, 23.76], [2.26, 5.111, 14.588], [2.166, 5.39, 22.004], [9.165, 9.174, 23.394], [8.772, 0.096, 15.759], [0.776, 2.287, 15.773], [0.415, 10.317, 23.819], [7.529, 5.379, 18.657], [4.741, 8.906, 15.481], [5.776, 1.34, 18.107], [2.162, 0.142, 22.0], [0.413, 1.258, 22.293], [2.163, 3.922, 23.396], [5.466, 9.25, 17.669], [5.667, 7.92, 21.804], [7.636, 4.821, 16.635], [3.227, 2.106, 14.634], [9.105, 6.754, 18.284], [1.65, 7.167, 17.894], [2.839, 2.102, 17.822], [1.686, 0.599, 15.1], [5.645, 5.297, 16.204], [4.7, 3.747, 15.253], [1.937, 4.531, 19.067], [6.339, 10.398, 15.706], [1.712, 6.687, 15.705], [2.456, 3.698, 15.846], [4.568, 2.529, 14.594], [0.523, 9.871, 16.197], [7.371, 0.975, 14.318], [9.714, 9.932, 16.514], [3.628, 9.277, 19.351], [4.052, 3.822, 20.137], [10.478, 6.9, 14.739], [5.602, 7.067, 15.485], [7.035, 10.23, 12.84], [9.358, 3.27, 16.38], [0.11, 5.304, 12.538]]}, "structure_after_r2SCAN": {"cell_angstrom": [10.5, 10.5, 29.0], "elements": "O O O O O O Si O O O O Si O Si O O O O O O Si Si O O O Si O O Si Si O O Si O O O Si Si O O O Si O Si O Si O O O O O Si Si Si O O Si Si O Si O Si O Si O O O Si O O O Si O O O Hf O O O Hf Hf Hf O O O Hf Hf O O O O O O O O O O O Hf O O Hf O Hf O Hf O O Hf Hf O O Hf O O Hf Hf Hf O O O O O Hf Hf Hf O O O O O O Hf O O O Hf Hf O O Hf Hf O O O O O O O Zr Zr O O O Zr Zr B O Zr B O O O O O Zr O", "tags": "10001101011011010100010001101011110100110100101110011000110110110010001012112222121121221212222111111221211221212112211222212111121221121112221211111111111111111111111", "positions_angstrom": [[2.448, 8.036, 15.246], [0.661, 9.747, 8.15], [6.392, 0.08, 5.885], [7.056, 6.276, 7.775], [9.046, 1.092, 11.829], [6.549, 4.427, 9.594], [3.548, 4.322, 8.397], [0.692, 0.363, 13.173], [1.014, 5.761, 5.527], [2.075, 8.965, 10.45], [8.922, 7.465, 12.43], [2.032, 4.522, 5.826], [3.235, 6.854, 11.573], [6.6, 9.382, 9.912], [0.21, 8.219, 6.032], [8.69, 2.226, 9.474], [8.786, 9.761, 6.875], [3.621, 5.4, 9.56], [6.623, 9.384, 8.299], [3.448, 2.837, 9.044], [7.683, 5.137, 8.706], [5.536, 9.128, 12.436], [4.848, 4.446, 7.427], [6.923, 8.059, 5.95], [3.56, 4.6, 5.174], [10.402, 5.834, 9.422], [4.94, 4.6, 11.699], [0.083, 6.417, 7.938], [1.604, 10.138, 9.458], [8.781, 2.547, 7.899], [7.45, 8.071, 10.41], [2.377, 4.398, 11.714], [1.823, 7.616, 11.257], [6.239, 7.67, 12.663], [0.452, 0.403, 5.772], [0.49, 2.732, 12.068], [10.4, 6.648, 6.328], [6.131, 1.59, 6.452], [0.413, 4.372, 9.953], [1.025, 7.728, 12.655], [1.228, 3.154, 5.377], [0.783, 4.213, 11.552], [7.602, 1.926, 7.012], [0.953, 1.858, 6.338], [0.787, 6.829, 10.306], [5.069, 4.354, 5.821], [8.8, 5.831, 9.677], [5.236, 9.286, 10.825], [7.035, 2.797, 11.525], [2.431, 1.623, 6.947], [10.278, 2.245, 7.392], [0.178, 1.164, 11.861], [7.942, 1.628, 10.773], [3.51, 1.493, 8.14], [5.62, 2.829, 5.5], [5.017, 1.381, 7.606], [7.494, 7.153, 11.78], [6.465, 4.309, 11.212], [8.871, 6.285, 5.842], [3.576, 5.314, 11.179], [0.79, 0.669, 10.429], [7.275, 6.494, 6.183], [7.333, 5.524, 11.817], [10.24, 6.788, 13.047], [2.263, 4.556, 7.438], [8.531, 4.134, 7.767], [7.126, 0.376, 10.232], [10.399, 9.663, 6.704], [6.222, 5.468, 5.428], [3.064, 0.186, 8.949], [4.319, 9.252, 13.473], [7.186, 9.444, 6.764], [6.791, 1.341, 20.149], [3.297, 10.266, 23.763], [-0.232, 9.216, 19.718], [8.501, 8.233, 19.539], [8.534, 2.62, 21.762], [6.794, 7.826, 23.718], [6.799, 10.269, 23.766], [5.045, 3.867, 23.346], [5.13, 2.637, 19.639], [6.796, 1.209, 22.241], [2.841, 10.349, 16.195], [-0.185, 1.805, 20.009], [3.295, 2.573, 23.713], [3.43, 0.303, 18.057], [3.3, 6.453, 22.24], [8.546, 0.089, 21.952], [2.898, 5.252, 16.841], [3.294, 5.016, 23.771], [7.996, 1.778, 17.703], [1.54, 2.613, 21.76], [-0.2, 5.013, 23.775], [8.542, 7.867, 21.76], [5.048, 0.09, 21.948], [8.86, 4.093, 18.53], [4.996, 4.104, 18.157], [8.536, 9.338, 17.645], [1.691, 2.592, 19.645], [6.749, 6.774, 20.109], [5.006, 1.87, 13.922], [5.049, 9.118, 23.338], [5.042, 2.617, 21.758], [3.33, 5.222, 18.803], [6.795, 5.018, 23.775], [8.398, 2.441, 19.639], [5.112, 6.481, 18.155], [-0.21, 2.571, 23.716], [8.544, 3.868, 23.35], [5.009, 8.071, 19.419], [5.048, 5.338, 21.956], [3.311, 1.28, 20.043], [6.796, 6.456, 22.246], [3.258, 6.769, 20.069], [7.855, 2.646, 14.818], [1.55, 9.115, 23.338], [-0.2, 6.45, 22.243], [6.719, 10.445, 17.486], [6.81, 3.84, 19.938], [1.556, 7.862, 21.754], [6.789, 2.575, 23.718], [3.304, 7.824, 23.711], [8.548, 5.341, 21.963], [1.346, 8.117, 19.661], [3.296, 1.204, 22.238], [-0.244, 5.582, 18.37], [-0.165, 6.627, 20.151], [6.714, 9.233, 19.341], [0.023, 4.687, 16.55], [-0.195, 7.821, 23.71], [1.757, 4.996, 14.56], [1.548, 5.335, 21.953], [8.547, 9.12, 23.343], [8.147, 0.017, 15.742], [0.194, 2.186, 15.735], [-0.202, 10.262, 23.769], [6.936, 5.318, 18.615], [4.245, 8.838, 15.412], [5.179, 1.268, 18.09], [1.544, 0.087, 21.949], [-0.205, 1.203, 22.243], [1.546, 3.867, 23.346], [4.89, 9.171, 17.615], [5.049, 7.866, 21.754], [7.027, 4.768, 16.609], [2.652, 2.029, 14.599], [8.504, 6.68, 18.236], [1.088, 7.09, 17.854], [2.239, 2.033, 17.771], [1.16, 0.484, 15.092], [5.075, 5.223, 16.168], [4.147, 3.627, 15.268], [1.325, 4.463, 19.023], [5.708, 10.436, 15.698], [1.296, 6.603, 15.702], [1.885, 3.588, 15.82], [3.984, 2.458, 14.533], [-0.091, 9.793, 16.136], [6.76, 0.976, 14.311], [9.105, 9.849, 16.47], [3.029, 9.204, 19.298], [3.43, 3.76, 20.105], [10.144, 6.843, 14.651], [5.06, 7.002, 15.448], [6.69, 10.226, 12.827], [8.84, 3.167, 16.342], [-0.07, 5.28, 12.434]]}, "run_times": ["melt and quench of 2 cells with the learned potential PET-MAD, 64 runs (167 atoms): 2,121 to 6,222 s each on 4 vCPUs (AMD EPYC, Intel Xeon).", "r²SCAN relaxation, 128 runs (167 atoms): 126 to 1,137 s each on 16 vCPUs (AMD EPYC, Intel Xeon).", "HSE06 single point, 4 runs (167 atoms): 639 to 1,405 s each on 16 vCPUs (AMD EPYC, Intel Xeon)."]}